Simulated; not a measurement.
{"material": "AlN with Ga on 12.5% of the cation sites and Lu on 12.5% of the cation sites, stress-free", "series": ["AlN with 6 Ga on cation sites and 6 X on cation sites, in a cell of 48 formula units, stress-free: the element X changes", "AlN with n Ga on cation sites and n Lu on cation sites, in a cell of 48 formula units, stress-free: the number n changes"], "method": "Plane-wave PAW DFT in our DFT code, with static nuclei, in a neutral periodic cell of 48 formula units, Al36Ga6Lu6N48. Structures were searched with the learned potential PET-MAD, which also proposed the steps, and relaxed on r²SCAN+rVV10's forces at the k-point (¼, ¼, ¼). Values in r²SCAN, PBEsol and LDA are each relaxed again in that functional, on its own lattice, and HSE06's are single points on the r²SCAN+rVV10 structures. Energies, gaps and charges are taken on four k-points that include Γ, after a search for lower electronic states, which also tries spin in the main method, and in the others if the gap is narrow. A gap is between the last filled and the first empty level there, a defect's included. The smooth cutoff is centred at 570 eV, or 510 eV in HSE06. The cell's size and c/a are free, and it keeps its hexagonal shape. The cations are in one fixed quasi-random arrangement. Coordinations are Hoppe's effective ones, with their weighted bond lengths. The dopants' and vacancies' sites aren't searched again in the reversed state, so it can differ in energy. Uniform reversal is a climbing elastic band on which the columns of atoms along c are held in step. The atoms are otherwise free. A barrier is its top over the starting state. That top wasn't tested for a second unstable direction, so a lower way may lie beside it. The polarisation is half the charge that a reversal moves along c, by Berry phases. Those phases, and the images' and the reversed state's energies, are at (¼, ¼, ¼). The steepest slope is the field along c at which the band's own path would run downhill throughout. Nothing is relaxed in a field, so it only estimates the intrinsic coercive field. Real films switch by nuclei and moving walls, at lower fields. The free path holds no atoms, and its barrier depends on the cell's size. It was searched with PET-MAD, on which its way between the saddles rests. The other methods have only the saddle that is highest in the main one.", "known_errors": ["The checks against measurements give mean differences, for r²SCAN+rVV10 unless another method is named. Our marks were set beforehand. A value's is in brackets, and changes between compositions or stresses have to be within 50% of their size, with 80% going the right way.", "The polarisation, against the remanent one of AlScN, AlBN, AlYN, AlGdN, GaScN and ZnMgO films: 7% off on 15 values (mark 10%); the changes are 37% off; 6 of 6 go the right way. This met our marks.", "The steepest slope of a uniform reversal's energy against its polarisation, in stress-free cells, against alloy films' coercive fields: 4.0 times as large on 9 values (mark 50%). This missed our marks. In clamped AlScN it's 6 times. Films switch by nuclei and moving walls.", "That slope's relative changes, against those of coercive fields: the changes are 39% off; 12 of 14 go the right way. This met our marks.", "Barriers have no measured values. Other dopants weren't checked, nor the effects of vacancies.", "VASP's r²SCAN+rVV10 differs by 1% on 6 barriers (of 228 meV per formula unit on average).", "In undoped crystals, on 24 barriers (of 409 meV per formula unit on average), the differences from the RPA are 3% for r²SCAN+rVV10, 4% for r²SCAN, 8% for PBEsol, 4% for LDA and 2% for HSE06.", "The free path is searched twice, the second time harder, and the lower sound one is kept. ", "Our DFT code warns that the Berry phases' mesh is coarse, but 2×2×4 k-points changed 7 polarisations by 0.2% at most.", "Another quasi-random arrangement of the dopants changed 12 uniform barriers by 4% on average, and 19 meV per formula unit at most."], "starting_state": {"r²SCAN+rVV10": {"a_A": 3.187, "c_A": 5.069, "c_over_a": 1.59, "mean_u": 0.3833, "least_and_most_buckling_of_a_column_A": [0.45, 0.66], "volume_per_cation_site_A3": 22.3, "by_element": {"Al": {"coordination": 4.0, "bond_A": 1.901, "bader_charge_e": 2.5}, "Lu": {"coordination": 4.0, "bond_A": 2.134, "bader_charge_e": 1.92}, "Ga": {"coordination": 4.0, "bond_A": 1.962, "bader_charge_e": 1.64}, "N": {"coordination": 3.8, "bond_A": 1.921, "bader_charge_e": -2.32}}}, "gap_eV": {"r²SCAN+rVV10": 3.89, "HSE06": 4.69}}, "uniform_reversal": {"by the layered hexagonal structure": {"motion": "Each buckled layer flattens, and buckles the other way.", "barrier_meV_per_formula_unit": {"r²SCAN+rVV10": 229.4, "r²SCAN": 239.9, "PBEsol": 193.3, "LDA": 193.1, "HSE06": 230.2}, "polarisation_uC_per_cm2": {"r²SCAN+rVV10": 126.5, "r²SCAN": 126.3, "PBEsol": 125.7, "LDA": 127.8}, "steepest_slope_as_a_field_there_and_back_MV_per_cm": {"r²SCAN+rVV10": [28.3, 28.7], "r²SCAN": [29.5, 30.0], "PBEsol": [24.5, 24.7], "LDA": [24.8, 25.1]}, "reversed_state's_energy_meV_per_formula_unit": {"r²SCAN+rVV10": -1.2, "r²SCAN": -1.3, "PBEsol": -1.2, "LDA": -1.2}, "r²SCAN+rVV10": {"anions'_mean_travel_against_the_cations_A": 1.182, "effective_charge_of_an_anion_over_that_travel_e": -2.98, "images": {"charge_switched_uC_per_cm2": [0.0, 7.5, 17.9, 33.3, 55.7, 86.3, 126.8, 167.5, 197.8, 220.0, 235.0, 245.5, 253.0], "energy_meV_per_formula_unit": [0.0, 14.0, 52.4, 111.6, 176.7, 220.6, 229.4, 220.6, 176.4, 110.9, 52.5, 13.3, -1.2], "largest_force_left_eV_per_A": 0.03}}, "top": {"r²SCAN+rVV10": {"a_A": 3.373, "c_A": 4.292, "c_over_a": 1.273, "mean_u": 0.5002, "least_and_most_buckling_of_a_column_A": [-0.01, 0.01], "volume_per_cation_site_A3": 21.14, "by_element": {"Al": {"coordination": 4.5, "bond_A": 1.957, "bader_charge_e": 2.52}, "Lu": {"coordination": 4.8, "bond_A": 2.166, "bader_charge_e": 1.92}, "Ga": {"coordination": 4.6, "bond_A": 2.016, "bader_charge_e": 1.7}, "N": {"coordination": 4.4, "bond_A": 1.98, "bader_charge_e": -2.34}}}, "gap_eV": {"r²SCAN+rVV10": 2.96, "HSE06": 3.73}}}}, "lowest_free_path_found": {"search": "PET-MAD relaxed 10 paths, towards 1 reversed state. The one that was kept, by its r²SCAN+rVV10 top, began as the route by the layered hexagonal structure, taken by single columns. It has 19 high summits in PET-MAD, of which r²SCAN+rVV10 refined 1.", "barrier_meV_per_formula_unit": {"r²SCAN+rVV10": 79.9, "r²SCAN": 75.4, "PBEsol": 78.0, "LDA": 82.3, "HSE06": 73.6}, "r²SCAN+rVV10": {"barrier_eV_per_cell": 3.84, "barrier_over_the_lowest_uniform_one": 0.35, "columns_at_the_top": {"under a fifth of the way": 9, "on their way": 1, "over four fifths of the way": 14}}, "top": {"r²SCAN+rVV10": {"a_A": 3.193, "c_A": 5.16, "c_over_a": 1.616, "mean_u": 0.5218, "least_and_most_buckling_of_a_column_A": [-0.7, 0.68], "volume_per_cation_site_A3": 22.77, "by_element": {"Al": {"coordination": 3.9, "bond_A": 1.896, "bader_charge_e": 2.5}, "Lu": {"coordination": 4.0, "bond_A": 2.14, "bader_charge_e": 1.94}, "Ga": {"coordination": 3.9, "bond_A": 1.953, "bader_charge_e": 1.65}, "N": {"coordination": 3.8, "bond_A": 1.916, "bader_charge_e": -2.32}}}, "gap_eV": {"r²SCAN+rVV10": 3.45, "HSE06": 4.2}}}, "changes": {"from": "AlN, stress-free", "the barrier to uniform reversal by the layered hexagonal structure, in meV per formula unit": {"r²SCAN+rVV10": 3.2, "r²SCAN": 5.1, "PBEsol": -1.2, "LDA": -1.0, "HSE06": 6.6, "methods_agree_on_the_sign": "too close to tell"}, "the barrier on the lowest free path found, in meV per formula unit": {"r²SCAN+rVV10": -15.1, "r²SCAN": -16.0, "PBEsol": -14.5, "LDA": -13.7, "HSE06": -18.4, "methods_agree_on_the_sign": "yes"}, "the polarisation that reverses by the layered hexagonal structure, in μC/cm²": {"r²SCAN+rVV10": -8.5, "r²SCAN": -8.4, "PBEsol": -8.1, "LDA": -8.2, "methods_agree_on_the_sign": "yes"}}, "r²SCAN+rVV10_structure_at_the_top_by_the_layered_hexagonal_structure": {"cell_A": [[10.118, 0.0, 0.0], [0.0, 11.683, 0.0], [0.0, 0.0, 8.584]], "fractional_positions": {"Al": "0.9963 0.0060 0.9688; 0.1574 0.2479 0.9726; 0.9983 0.1631 0.2230; 0.1643 0.4116 0.2151; 0.9965 0.0027 0.4726; 0.1585 0.2476 0.4699; 0.9985 0.1653 0.7185; 0.1600 0.4112 0.7282; 0.9988 0.4995 0.9622; 0.0014 0.6703 0.2289; 0.1619 0.9252 0.2270; 0.9999 0.4995 0.4792; 0.1613 0.7583 0.4743; 0.9953 0.6652 0.7125; 0.1624 0.9249 0.7142; 0.3267 0.1682 0.2262; 0.5015 0.4067 0.2223; 0.5060 0.2427 0.4695; 0.3356 0.4939 0.9690; 0.5039 0.7557 0.9592; 0.4994 0.9275 0.2236; 0.5011 0.7600 0.4819; 0.5010 0.9233 0.7180; 0.8368 0.2450 0.9629; 0.6725 0.1581 0.2287; 0.6708 0.9972 0.4719; 0.8346 0.2462 0.4777; 0.6737 0.1595 0.7119; 0.8348 0.4144 0.7201; 0.6672 0.5035 0.9599; 0.8343 0.7510 0.9624; 0.8389 0.9187 0.2247; 0.6699 0.4985 0.4810; 0.8370 0.7530 0.4782; 0.6685 0.6705 0.7188; 0.8356 0.9171 0.7167", "Lu": "0.1600 0.7541 0.9644; 0.5035 0.2440 0.9690; 0.3333 0.6667 0.2217; 0.3332 0.4927 0.4786; 0.8375 0.4130 0.2203; 0.6686 0.6723 0.2222", "Ga": "0.3294 0.0034 0.9720; 0.3321 0.0032 0.4699; 0.3274 0.1671 0.7169; 0.5057 0.4122 0.7207; 0.3347 0.6697 0.7210; 0.6735 0.9942 0.9697", "N": "0.9986 0.0034 0.2223; 0.1579 0.2486 0.2214; 0.9981 0.1645 0.4744; 0.1488 0.4064 0.4747; 0.9965 0.0026 0.7193; 0.1601 0.2485 0.7216; 0.9970 0.1673 0.9674; 0.1615 0.4133 0.9677; 0.0182 0.5109 0.2207; 0.1529 0.7634 0.2331; 0.9989 0.6649 0.4773; 0.1600 0.9229 0.4732; 0.0002 0.4999 0.7212; 0.1580 0.7570 0.7076; 0.9823 0.6581 0.9652; 0.1595 0.9341 0.9686; 0.3308 0.0032 0.2249; 0.5044 0.2405 0.2320; 0.3288 0.1737 0.4633; 0.5191 0.4049 0.4714; 0.3316 0.9999 0.7175; 0.5050 0.2403 0.7062; 0.3148 0.1663 0.9799; 0.5055 0.4258 0.9703; 0.3338 0.4772 0.2105; 0.4987 0.7723 0.2208; 0.3339 0.6818 0.4813; 0.5032 0.9221 0.4756; 0.3285 0.4924 0.7352; 0.5050 0.7582 0.7206; 0.3481 0.6612 0.9618; 0.4996 0.9204 0.9660; 0.6700 0.9965 0.2289; 0.8341 0.2326 0.2246; 0.6723 0.1611 0.4733; 0.8350 0.4159 0.4839; 0.6706 0.9967 0.7129; 0.8341 0.2479 0.7161; 0.6864 0.1559 0.9673; 0.8332 0.4126 0.9568; 0.6524 0.4930 0.2204; 0.8508 0.7597 0.2254; 0.6664 0.6685 0.4849; 0.8364 0.9168 0.4728; 0.6713 0.5030 0.7210; 0.8347 0.7528 0.7154; 0.6687 0.6712 0.9564; 0.8405 0.9129 0.9687"}}, "run_times": ["one route's r²SCAN+rVV10 relaxations and elastic bands in our DFT code, with starts and steps from PET-MAD (96 atoms): 540 s on 8 vCPUs (AMD EPYC 9755).", "a search for paths with PET-MAD, and its r²SCAN+rVV10 saddles in our DFT code, 2 runs (96 atoms): 1,920 to 5,192 s each on 16 vCPUs (Intel Xeon 6975P-C).", "r²SCAN+rVV10 single points in our DFT code, with a search for lower electronic states and Bader charges (96 atoms): 483 s on 8 vCPUs (AMD EPYC 9755).", "the phases, bands and saddle relaxed again in r²SCAN, in our DFT code, with steps from PET-MAD (96 atoms): 464 s on 8 vCPUs (AMD EPYC 9755).", "r²SCAN single points in our DFT code, with a search for lower electronic states (96 atoms): 122 s on 8 vCPUs (AMD EPYC 9755).", "the phases, bands and saddle relaxed again in PBEsol, in our DFT code, with steps from PET-MAD (96 atoms): 436 s on 8 vCPUs (AMD EPYC 9755).", "PBEsol single points in our DFT code, with a search for lower electronic states (96 atoms): 80 s on 8 vCPUs (AMD EPYC 9755).", "the phases, bands and saddle relaxed again in LDA, in our DFT code, with steps from PET-MAD (96 atoms): 376 s on 8 vCPUs (AMD EPYC 9755).", "LDA single points in our DFT code, with a search for lower electronic states (96 atoms): 60 s on 8 vCPUs (AMD EPYC 9755).", "HSE06 single points in our DFT code, with a search for lower electronic states (96 atoms): 37 s on one H100.", "r²SCAN+rVV10 single points in our DFT code, with a search for lower electronic states and Berry phases (96 atoms): 247 s on 8 vCPUs (AMD EPYC 9755).", "r²SCAN single points in our DFT code, with a search for lower electronic states and Berry phases (96 atoms): 158 s on 8 vCPUs (AMD EPYC 9755).", "PBEsol single points in our DFT code, with a search for lower electronic states and Berry phases (96 atoms): 149 s on 8 vCPUs (AMD EPYC 9755).", "LDA single points in our DFT code, with a search for lower electronic states and Berry phases (96 atoms): 129 s on 8 vCPUs (AMD EPYC 9755)."]}